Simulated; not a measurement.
{"formula": "K2BO2(OH)", "space_group": "Pnma", "property": "electric field gradients and quadrupole couplings", "method": {"name": "r²SCAN", "program": "dft", "known_error": "In our tests on 74 crystals, 83 quadrupole couplings of various elements lay typically 10% from the measured ones, and within 25% four times in five, though small ones can be far off."}, "notes": ["The gradients are for atoms at rest. Vzz is the tensor's principal value of largest size. A coupling is the size of eQVzz/h, for the isotope's tabulated quadrupole moment Q (Stone, IAEA, INDC(NDS)-0833, 2021). A site's number counts its element's sites in the structure's order.", "Our tests had no ²H. Where water or a CH₃, NH₃ or NH₄ group turns, a measured coupling is an average, and can be far smaller.", "The remaining notes are on the crystal's structure and ground state.", "The gap in r²SCAN is typically 20 to 30% too narrow, by our tests."], "structure": {"cell": {"a": 9.178, "b": 4.097, "c": 10.561}, "sites": [["K", "4c", 0.0643, 0.25, 0.1148], ["K", "4c", 0.1678, 0.25, 0.4428], ["H", "4c", 0.4267, 0.25, 0.7715], ["B", "4c", 0.1505, 0.25, 0.7509], ["O", "4c", 0.0175, 0.25, 0.675], ["O", "4c", 0.1379, 0.25, 0.8784], ["O", "4c", 0.2764, 0.25, 0.6841]], "relaxed_in": "r²SCAN", "starting_structure": "a guess, made by putting other elements into another crystal's structure, and relaxing or resizing it with learned potentials"}, "values": {"sites": {"K1": {"Vzz_1e21_V_per_m2": -2.29, "asymmetry": 0.76, "isotope": "39K", "quadrupole_coupling_size_MHz": 3.34, "highest_NQR_line_MHz": 1.82}, "K2": {"Vzz_1e21_V_per_m2": 0.29, "asymmetry": 0.11, "isotope": "39K", "quadrupole_coupling_size_MHz": 0.429, "highest_NQR_line_MHz": 0.215}, "H": {"Vzz_1e21_V_per_m2": 2.35, "asymmetry": 0.05, "isotope": "2H", "quadrupole_coupling_size_MHz": 0.162, "highest_NQR_line_MHz": 0.124}, "B": {"Vzz_1e21_V_per_m2": 2.51, "asymmetry": 0.68, "Vzz_axis": "along b", "isotope": "11B", "quadrupole_coupling_size_MHz": 2.46, "highest_NQR_line_MHz": 1.32}, "O1": {"Vzz_1e21_V_per_m2": 9.23, "asymmetry": 0.39, "isotope": "17O", "quadrupole_coupling_size_MHz": 5.72, "highest_NQR_line_MHz": 1.67}, "O2": {"Vzz_1e21_V_per_m2": -6.57, "asymmetry": 0.41, "isotope": "17O", "quadrupole_coupling_size_MHz": 4.06, "highest_NQR_line_MHz": 1.18}, "O3": {"Vzz_1e21_V_per_m2": -5.03, "asymmetry": 0.72, "isotope": "17O", "quadrupole_coupling_size_MHz": 3.11, "highest_NQR_line_MHz": 0.862}}}, "ground_state": {"method": "r²SCAN", "program": "dft", "energy_above_hull_meV_per_atom": 0, "magnetic_order": "none"}, "notes_on_the_results": {"notes": ["By Löwdin's projections, B's p orbital along the axis of Vzz holds 0.61 electrons, and the two across it 0.64 each on average. These counts move charge from anions to cations, so they compare only between sites with like neighbours, and to about 0.03 electron. In our tests an imbalance of under 0.2 electron followed the gradient poorly."]}, "run_times": {"this_property": ["r²SCAN single point with electric field gradients (28 atoms, 96 k-points): 7 s on 16 vCPUs (Intel Xeon).", "r²SCAN single point (28 atoms, 96 k-points): 16 s on 16 vCPUs (Intel Xeon).", "Together these used 6.1 vCPU-minutes."]}}